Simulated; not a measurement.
{"series": "The residual resistivity of Co (hcp) with C between the sites", "what_changes": "their number", "about": "These values are gathered from the members' own records, and the series may have further members that aren't given here. A pair of members is compared in the methods that have both. The methods disagree on it if two put it in opposite orders, each by more than any stated margin, and it's otherwise too close to tell if one is within that margin. Signs are counted likewise. A percentage is null where the mean size is within the margin. Agreement between methods doesn't show that they're right.", "quantities": [{"quantity": "the residual resistivity, in µΩ·cm", "methods_and_checks": ["The Kubo–Greenwood formula on plane-wave DFT in VASP, with our own extrapolation from an added scattering rate η to none, in three random supercells of about 200 sites, with their atoms at rest after relaxations by a learned potential and then PBEsol. That potential alone chose the place between the sites. The cells' scatter leaves a value unsure by several per cent or more, in all the methods alike, so close members' order is unsure. We didn't calculate whether a crystal would hold so much disorder. We compared about 680 of our results with about 3 defects for each 100 sites, in PBEsol, with the dilute limit by another method and program, which they needn't match exactly. In hosts with ample carriers, about 530 defects with no spin gave a median of 0.99 times that limit, with four fifths between 0.78 and 1.22 times, and all between 0.3 and 2.5. Another 70 weak scatterers, whose limit is under 5 µΩ·cm, gave 0.8 to 2.3 times, and 34 that were run with spin 0.2 to 1.9. In semimetals and other hosts with few carriers, 46 gave 0.1 to 3.3 times. That leaves out the cases that we call unresolved and ten whose guests lay in another place, and no larger amount was compared. The functionals share these errors, so their spread is no bound on them. This method narrowly passed its lab check on crystals. r²SCAN (or PBEsol, for three with moments) was off by a factor of 1.32 on average, where our limit for passing is 1.35, against the measured residual resistivities of 21 crystals with 2 to 26% of vacancies or solutes. It gave 0.6 to 1.3 times the measured value, but 3.5 times for one nitride whose perfect crystal is unstable. It put in the right order all ten pairs that differ only in amount, and whose measured values differ by over 20%. None had interstitials or exchanged atoms, and none was of NiAl, TiN, Ru, Mo, Rh or Ir."], "members": [{"member": "3.1 for each 100 of all its sites", "note": "In LDA a higher range of η moves the value by over 20%. Its moments began parallel, and its electrons' spins never flip. Unaligned moments or spin–orbit coupling could raise the value. r²SCAN tends to overestimate metals' moments. The methods differ by over 30%.", "PBEsol": 15.7, "r²SCAN": 20.3, "LDA": 12.9}, {"member": "6.2 for each 100 of all its sites", "note": "Its moments began parallel, and its electrons' spins never flip. Unaligned moments or spin–orbit coupling could raise the value. r²SCAN tends to overestimate metals' moments. The methods differ by over 30%.", "PBEsol": 28.3, "r²SCAN": 39.8, "LDA": 26.8}, {"member": "12.0 for each 100 of all its sites", "note": "Its moments began parallel, and its electrons' spins never flip. Unaligned moments or spin–orbit coupling could raise the value. r²SCAN tends to overestimate metals' moments. The methods differ by over 30%.", "PBEsol": 46.6, "r²SCAN": 66.7, "LDA": 41.7}], "agreement": {"margin": 2.0, "all methods": {"on_each_member's_sign": {"agree": 3, "disagree": 0}, "on_each_pair's_order": {"agree": 3, "disagree": 0}}, "r²SCAN against PBEsol": {"on_each_member's_sign": {"agree": 3, "disagree": 0}, "on_each_pair's_order": {"agree": 3, "disagree": 0}, "mean_difference": 12.1, "mean_absolute_difference_as_percent_of_the_mean_size": 40.0, "mean_absolute_difference_in_changes_between_members_as_percent_of_their_mean_size": 50.2}, "LDA against PBEsol": {"on_each_member's_sign": {"agree": 3, "disagree": 0}, "on_each_pair's_order": {"agree": 3, "disagree": 0}, "mean_difference": -3.07, "mean_absolute_difference_as_percent_of_the_mean_size": 10.2, "mean_absolute_difference_in_changes_between_members_as_percent_of_their_mean_size": 11.0}}}]}